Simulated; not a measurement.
{"formula": "PdGeSeS2", "space_group": "C2/m", "property": "lattice thermal conductivity", "of": {"temperature_K": 300}, "method": {"name": "the phonons' Boltzmann equation with three-phonon, four-phonon and isotope scattering, and wave-like tunnelling between branches, on forces from r²SCAN+rVV10", "program": "The DFT code, phono3py 4.13 and FourPhonon 1.3, with our own scripts for the force constants", "known_error": "In our test of r²SCAN+rVV10 near 300 K on 14 crystals of layers or chains, and none of molecules, it was typically a factor of 1.4 from the measured value, and mostly too high."}, "notes": ["Se and S are ordered here on sites with like surroundings, over which a real sample may mix them at random. The conductivity is the ordered model's. Scattering by disorder is left out, so the disordered alloy's may be several times lower, above all where it mixes unlike masses.", "The conductivity is a mean over directions, for the perfect lattice as it is at 0 K, whether or not that survives to this temperature.", "The force constants were fitted to the forces in 142 randomly displaced supercells, with Born charges found by perturbation theory with r²SCAN.", "Across weak bonds the value is the least sure: in three layered crystals, other random supercells moved it by 11 to 24%, and the ratio of the best direction to the worst by up to 37%.", "The strongest bonds set the cubic forces' share, which says little of a loosely held atom.", "The carriers' medians are weighted by the heat that each mode carries, and that of the free path needn't be the product of the other two. These medians follow whichever modes still carry the heat, so more scattering can raise them.", "The carriers' speed along a direction is only its part that way, and the figures that name no direction are of the mean.", "Branches are counted from the lowest at each wavevector.", "The phonons' mesh has 1,190 wavevectors, and a listed mode's share of the heat is that of all its equivalent wavevectors together. The modes nearest Γ also stand for the longer waves that the mesh misses, so their shares, and those of the lowest frequencies, depend on the mesh.", "The grains' walls are taken to scatter every phonon. The values by axis within one grain include tunnelling.", "An element's sites are numbered in the order in which the structure lists them.", "Wavevectors q are in the reciprocal axes of the conventional cell.", "The remaining notes are on the crystal's structure and ground state.", "The gap in r²SCAN+rVV10 is typically 20 to 30% too narrow, by our tests."], "values": {"conductivity_W_per_m_K": 13, "conductivity_by_axis_W_per_m_K": {"a": 1.8, "b": 35, "c": 1.5}, "principal_conductivities_W_per_m_K": [1.5, 1.8, 35], "isotopically_pure_conductivity_W_per_m_K": 14, "conductivity_in_100_nm_grains_W_per_m_K": 7.7, "conductivity_by_axis_within_one_100_nm_grain_W_per_m_K": {"a": 1.1, "b": 21, "c": 0.93}, "frequency_below_which_heat_is_carried_in_100_nm_grains_cm-1": {"50%": 70, "90%": 135}, "percent_of_heat_by_the_lowest_three_branches_in_100_nm_grains": 41, "lattice_thermal_diffusivity_mm2_per_s": 7.6, "isochoric_heat_capacity_MJ_per_m3_K": 1.67, "heat_carriers": {"median_free_path_nm": 54, "median_speed_km_per_s": 2.3, "median_lifetime_ps": 19, "percent_of_heat_capacity_that_carries_half_the_heat": 4.5}, "heat_carriers_along_the_best_direction": {"median_speed_km_per_s": 2.3, "median_lifetime_ps": 18, "percent_of_heat_capacity_that_carries_half_the_heat": 4.1}, "heat_carriers_along_the_worst_direction": {"median_speed_km_per_s": 0.96, "median_lifetime_ps": 35, "percent_of_heat_capacity_that_carries_half_the_heat": 0.31}, "frequency_below_which_heat_is_carried_cm-1": {"50%": 64, "90%": 130}, "percent_of_heat_by_frequency_cm-1": {"0 to 20": 8, "20 to 40": 22, "40 to 60": 15, "60 to 80": 21, "80 to 100": 14, "100 to 120": 8, "120 to 140": 5, "140 to 160": 3, "over 160": 4}, "percent_of_heat_by_branch": {"1": 13, "2": 22, "3": 17, "4": 8, "5": 7, "6": 7, "7 to 30": 27}, "modes_that_carry_the_most_heat": [{"branch": 3, "at": "q = (1/5, 1/17, 0)", "equivalent_wavevectors": 4, "frequency_cm-1": 30, "speed_km_per_s": 4.7, "lifetime_ps": 67, "percent_of_heat": 1.6}, {"branch": 3, "at": "q = (0, 1/17, 0)", "equivalent_wavevectors": 2, "frequency_cm-1": 29, "speed_km_per_s": 4.9, "lifetime_ps": 81, "percent_of_heat": 1.3}, {"branch": 3, "at": "q = (1/5, 1/17, −1/7)", "equivalent_wavevectors": 4, "frequency_cm-1": 31, "speed_km_per_s": 4.5, "lifetime_ps": 57, "percent_of_heat": 1.2}, {"branch": 3, "at": "q = (0, 1/17, 1/7)", "equivalent_wavevectors": 4, "frequency_cm-1": 32, "speed_km_per_s": 4.4, "lifetime_ps": 32, "percent_of_heat": 0.7}, {"branch": 2, "at": "q = (0, 1/17, 0)", "equivalent_wavevectors": 2, "frequency_cm-1": 13, "speed_km_per_s": 2.7, "lifetime_ps": 110, "percent_of_heat": 0.5}, {"branch": 3, "at": "q = (2/5, 1/17, −1/7)", "equivalent_wavevectors": 4, "frequency_cm-1": 32, "speed_km_per_s": 4.0, "lifetime_ps": 39, "percent_of_heat": 0.5}, {"branch": 3, "at": "q = (1/5, 1/17, 1/7)", "equivalent_wavevectors": 4, "frequency_cm-1": 34, "speed_km_per_s": 4.0, "lifetime_ps": 30, "percent_of_heat": 0.4}, {"branch": 3, "at": "q = (2/5, 1/17, 0)", "equivalent_wavevectors": 4, "frequency_cm-1": 32, "speed_km_per_s": 4.0, "lifetime_ps": 32, "percent_of_heat": 0.4}], "heat_capacity_weighted_anharmonic_linewidth_percent_of_frequency": 0.66, "cubic_forces_at_classical_thermal_displacements_percent_of_harmonic": 17, "four_phonon_percent_of_heat_carrying_phonons_scattering": 10, "tunnelling_percent_of_conductivity": 0}, "structure": {"cell": {"a": 14.324, "b": 3.502, "c": 9.364, "beta": 107.33}, "sites": [["Pd", "4i", 0.1174, 0, 0.4823], ["Ge", "4i", 0.4152, 0, 0.1904], ["Se", "4i", 0.4118, 0, 0.7071], ["S", "4i", 0.1294, 0, 0.9646], ["S", "4i", 0.3251, 0, 0.3476]], "relaxed_in": "r²SCAN+rVV10", "starting_structure": "a calculated one from the Open Quantum Materials Database"}, "ground_state": {"method": "r²SCAN+rVV10", "program": "dft", "energy_above_hull_meV_per_atom": 2, "magnetic_order": "none"}, "notes_on_the_results": {"notes": ["The direction of the lowest principal value lies 10° from the normal to a and b.", "The conductivity would be 19% higher without four-phonon scattering, and 26% lower in the relaxation-time approximation.", "Our own correction for the longest sound waves, which phono3py's mesh samples poorly, gives 4% of the conductivity.", "By the fitted force constants, the lowest optical mode at Γ is 42 cm⁻¹, moving the atoms mostly along a, with 41% of its kinetic energy on Se, 40% on Ge and 18% on S (14% on S2); and the lowest mode of the waves that double the cell, at q = (0, 0, 1/2), is 13 cm⁻¹, moving the atoms mostly along a, with 34% of its kinetic energy on Ge, 31% on S (21% on S1) and 29% on Se. Under 40 cm⁻¹ the fit can be off by tens of cm⁻¹, and can hide a weak instability. A mode can be low because its atoms are heavy, so these shares needn't show which atom is held most loosely.", "A separate calculation of its harmonic spectrum, by frozen waves, found no imaginary mode at its own wavevectors."]}, "run_times": {"this_property": ["Drawing of randomly displaced supercells: 1 s on 4 vCPUs (AMD EPYC).", "r²SCAN+rVV10 single point, 128 runs: from 8 s (30 atoms, 10 k-points) to 37 s (50 atoms, 24 k-points) on 16 vCPUs, summing to 32 min.", "r²SCAN+rVV10 single point, 18 runs (30 atoms, 2×2×2 k-mesh): 15 to 25 s each on 4 vCPUs (AMD EPYC), summing to 6.7 min.", "r²SCAN DFPT permittivity and Born charges with their ground state (10 atoms, 60 k-points, further k-points of its own for the field's response): 25 s on 16 vCPUs (AMD EPYC).", "phono3py and FourPhonon, phonon Boltzmann transport with three-phonon scattering and randomly sampled four-phonon processes, after a fit of force constants to given forces (10 atoms, 1,190 three-phonon q-points): 7.3 min on 16 vCPUs (AMD EPYC).", "Together these used 11 vCPU-hours."]}}